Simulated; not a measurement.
{"formula": "Th2Se5", "space_group": "Pbcn", "property": "relaxed structure and ground state", "method": {"name": "r²SCAN-L", "program": "VASP 6.6.1", "in_general": "The crystal is relaxed with density functional theory in VASP, a plane-wave PAW code, using r²SCAN-L, a meta-GGA functional that takes the density's Laplacian in place of the orbitals' kinetic energy, with spin. DFT starts from a learned potential's guess (PET-MAD or PET-OMat) where that lies near the starting structure, and from the starting structure too where the guess goes far. A few collinear magnetic orders are tried wherever a moment survives, and the relaxation keeps the starting symmetry unless such an order lowers it. All this is at 0 K, for perfectly ordered crystals, without zero-point energy, spin–orbit coupling, a Hubbard U or long-range dispersion forces. VASP gives the energies, forces and stresses, and our own optimiser moves the atoms and the cell, with the stress corrected for the finite cutoff. With moments it converges badly in VASP at these settings. In our tests on 16 small magnets a tenth of its runs failed, and only four crystals had a result after four or more hours on 16 CPUs. Four elements that it doesn't take here converged in it to energies that seem too low by over 0.1 eV per atom, and a compound could do the same.", "caveats": ["In our tests this functional took one or more elements, which it isn't run on, to energies that seem too low by over 0.1 eV per atom. A compound could do the same."]}, "notes": ["Thorium has no stable isotope, so this crystal is radioactive."], "structure": {"cell": {"a": 8.037, "b": 10.726, "c": 8.044}, "sites": [["Th", "8d", 0.2611, 0.1472, -0.0117], ["Se", "4c", 0, 0.7497, 0.25], ["Se", "8d", 0.1109, 0.1021, 0.3604], ["Se", "8d", 0.1317, 0.3931, 0.1172]], "relaxed_in": "r²SCAN-L", "starting_structure": "a measured one from the Crystallography Open Database", "before_relaxation": {"space_group": "Pbcn", "cell": {"a": 7.922, "b": 10.715, "c": 7.938}, "sites": [["Th", "8d", 0.245, 0.147, 0.007], ["Se", "4c", 0, 0.755, 0.25], ["Se", "8d", 0.1, 0.112, 0.372], ["Se", "8d", 0.14, 0.4, 0.129]]}}, "values": {"volume_Å3_per_atom": 24.76, "density_g_per_cm3": 8.23, "formation_energy_eV_per_atom": -1.726, "band_gap_eV": 0.88, "least_direct_gap_eV": 0.92, "magnetic_order": "none"}, "measured": ["Measured at an unlisted temperature: a = 7.922 Å, b = 10.715 Å and c = 7.938 Å (Zeitschrift für Kristallographie 214, 341, 1999; COD 8103517). The relaxed volume is 2.9% larger. In the measured cell, the relaxed fractional coordinates put every atom within 0.20 Å of its measured place."], "notes_on_the_results": {"notes": ["Relaxed Th₂Se₅: space group Pbcn, 28 atoms in the primitive cell, 24.76 Å³ per atom, 8.23 g/cm³", "Neighbours: Th has 10 Se at 3.02 to 3.26 Å. Se1 has 4 Th at 3.05 Å. Se2 has 2 Se at 2.52 and 2.92 Å and 4 Th (1 at 3.06, 1 at 3.11 and 2 at 3.26 Å). Se3 has 2 Se at 2.92 and 3.01 Å and 4 Th at 3.02 to 3.14 Å.", "DFT ends in this structure both from the starting structure and from a learned potential's guess.", "Formation energy: −1.726 eV per atom, from fcc Th (space group Fm-3m) and trigonal Se (space group P3_121).", "Magnetism: no moments survive from a start with parallel spins.", "Band gap (r²SCAN-L): 0.88 eV, indirect, from a point near k = (0.44, 0.49, 0.06) to a point near k = (0.34, 0, 0.17). The least direct gap is 0.92 eV, at a point near k = (0.45, 0.01, 0.05). Here k is in the reciprocal axes of the conventional cell."]}, "run_times": {"this_calculation": ["The learned potential PET-MAD, first guess at the structure, which DFT may not use (28 atoms): 11 s on 4 vCPUs (Intel Xeon).", "VASP, r²SCAN-L single point, 3 runs (28 atoms): from 5.9 min (8 k-points, spin-polarised, light settings) to 12 min (36 k-points) on 16 vCPUs (AMD EPYC), summing to 29 min.", "The learned potential PET-OMat, finite-difference Hessian to precondition DFT's relaxation, 3 runs (28 atoms): 9 to 10 s each on 4 vCPUs (AMD EPYC), summing to 29 s.", "VASP, r²SCAN-L relaxation, 3 runs (28 atoms): from 21 min (3×3×3 k-mesh, 4 steps) to 42 min (8 k-points, 9 steps) on 16 vCPUs (AMD EPYC), summing to 92 min.", "VASP, r²SCAN-L single point with band energies (28 atoms, 36 k-points, bands at 387 k-points): 2.3 h on 16 vCPUs (AMD EPYC).", "Together these used 68 vCPU-hours."]}}